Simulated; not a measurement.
{"film": "amorphous In–Zn oxide (In:Zn = 1:1)", "defect": "one added H", "method": "Plane-wave PAW DFT in VASP 6.6.1, with the potentials In_d, Ga_d_GW, Zn, O and H, at 450 eV, in a periodic amorphous cell of about 72 metal atoms, made self-consistent at the one k-point (¼, ¼, ¼). Each run begins with a rough one in PBEsol, which in a charged cell gives a BRMIX warning, as it starts from neutral atoms. Every run is a single point at a structure that r²SCAN relaxed in our DFT code, in a cell that a learned potential had quenched. A defect's structure is a minimum from a search about one site. It needn't be the lowest there, nor its charge the stable one. The cell has one defect for about 100 O, and a uniform background cancels any charge. Its O are matched to the perfect film's by the least movement, which also names any vacant site, and a distance from the defect is from the nearest of that site and its H. r²SCAN and LAK are meta-GGAs, and HSE06 is a screened hybrid. A quadrupole coupling, as NMR sees it, is C_Q = eQV_zz/h, where V_zz is the largest principal value in size of the electric field gradient at the nucleus, with the atoms at rest and no spin. η is that tensor's asymmetry, from 0 to 1, and near 1 the sign of C_Q means little. Q is 2.85783 for ²H, −25.58 for ¹⁷O, 772 for ¹¹⁵In, 107 for ⁷¹Ga and 122 for ⁶⁷Zn, in mb (Pyykkö, Mol. Phys. 116, 1328, 2018), the last good to 8%. The cores are frozen, so their polarisation is left out. The atoms described are any H, any hydroxyl's O, the nearest metal to any H on metal and, where electrons are trapped, the nearby metal or pair of metals whose spheres gain most s electrons in r²SCAN. Beside an H, those must also match the metals that hold the electrons in our DFT code. If that leaves no O or no metal, the most changed one is added, which is that within 4 Å whose 1s level the defect moves most, up or down. In, Ga and Zn count as bonded to O within 2.65, 2.35 and 2.5 Å, and to H within 2.45, 2.2 and 2.25, and H to O within 1.3.", "film's_making": "The film is modelled by 7 cubic, periodic and stoichiometric cells of 162 atoms, with no surface and no hydrogen of their own. A learned potential cooled each from a melt, at 10 K/ps from 1,900 to 700 K, at no pressure. 5 more of this film's cells were dropped for beginning to crystallise. r²SCAN relaxed the cells to zero pressure, though a cube keeps a shear stress of about 1 GPa, and aged them: it put a vacancy (neutral, and +2) or a proton at each O, or a hydride beside each metal atom, relaxed, undid that and relaxed again, and kept any form that was over 0.04 eV lower with no O–O or metal–metal bond. A wider search can still find lower ones. A sputtered or ALD film isn't made so, and its structure may differ.", "known_errors": "Against PySCF's r²SCAN with all electrons in 11 small molecules, the gradients at In, Ga and Zn were on average 10 to 12% too small with the usual potentials, and 2 to 4% with semicore ones, which free the next s and p shells. With either they were about 4% too small at O, and 3% too large at H. In four cells of amorphous InGaZnO₄, semicore potentials raised In's by 10%, Ga's by 9% and Zn's by 4%. No value here is corrected for that. In five defects' cells with the usual potentials, a cutoff of 600 eV or four k-points moved an element's in r²SCAN by under 1% on average. No larger cell was tried, and no second code has repeated a film.", "lab_check": "Against seven measured couplings of Zn, Ga and O in crystalline oxides and hydroxides, r²SCAN's median miss was 20%, which misses our bar of 15%, LAK's 20% and HSE06's 18%. r²SCAN's were 20 to 26% too small at three Ga, 43% at the one Zn, and up to 17% too large at three O. With semicore potentials, which we tried afterwards, its median miss was 18%. We found none at In or H, or in a film.", "series": "Quadrupole couplings: added H atoms in amorphous In–Zn oxide (In:Zn = 1:1)", "cell": {"name": "cell 7, site 151", "atoms_with_no_defect": "In36 Zn36 O90", "side_Å": 12.81, "film's_density_g/cm³": 6.32}, "charge": "−1", "hydrogen_is": "a hydroxyl", "atoms_within_4_Å_of_the_defect_or_described_below,_by_their_numbers_in_this_cell,_xyz_in_Å": "H 162: 0.00 0.00 0.00; O 107: 0.82 -0.44 -0.35; O 84: -1.45 0.76 0.31; Zn 46: -1.54 -0.80 1.51; In 13: 1.08 1.30 -1.84; Zn 47: 0.64 -2.40 -0.42; O 151: 0.05 -0.07 2.54; O 104: 1.06 2.46 -0.01; Zn 59: 0.70 1.68 2.05; In 26: -1.05 2.84 0.02; O 112: -0.20 0.10 -3.08; Zn 39: -1.62 -1.25 -2.33; Zn 44: -3.18 0.36 -0.37; Zn 41: 3.20 -0.72 -0.36; In 23: 1.72 -1.29 2.74; O 99: -0.77 2.70 -2.10; O 76: 3.28 -0.24 1.54; O 90: 3.02 0.30 -2.01; O 137: -2.16 -2.59 1.42; O 78: -2.91 0.20 -2.27; O 150: 2.59 -2.55 -0.87; O 142: -0.81 2.97 2.24; O 159: 0.70 -3.63 1.19; In 20: -0.91 -3.92 -1.87", "about_this_form": ["In r²SCAN this form's highest filled level lies over the conduction edge or within 0.3 eV of it, so in a larger cell the band may take its electrons.", "Its H is bonded as at charge +1, and metals nearby trap the two further electrons. Except in Ga-rich films with no In, such forms nearly always lie over their site's form at +1 in HSE06, even with the Fermi level at the conduction edge.", "The film doesn't go back once this defect is undone, so its changes include a lasting rearrangement."], "nuclei": [{"nucleus": "²H of atom 162", "is": "a hydroxyl's H", "neighbours_(and_how_many_O_each_metal_has)": "nearest O at 0.991 and 1.66 Å; its O has Zn at 1.98 Å (3 O), In at 2.30 Å (6 O), Zn at 2.40 Å (5 O)", "C_Q_MHz": {"r²SCAN": 0.21, "LAK": 0.208, "HSE06": 0.211}, "η": {"r²SCAN": 0.13, "LAK": 0.13, "HSE06": 0.13}}, {"nucleus": "¹⁷O of atom 107", "is": "a hydroxyl's O", "neighbours_(and_how_many_O_each_metal_has)": "Zn at 1.98 Å (3 O), In at 2.30 Å (6 O), Zn at 2.40 Å (5 O); H at 0.991 Å", "from_the_defect_Å": 0.99, "in_the_perfect_film": "Zn at 1.88 Å (4 O), Zn at 1.94 Å (5 O), In at 2.09 Å (5 O)", "moved_from_there_Å": 2.26, "in_the_perfect_film_in_r²SCAN": {"C_Q_MHz": 1.99, "η": 0.29}, "C_Q_MHz": {"r²SCAN": 5.22, "LAK": 5.2, "HSE06": 5.45}, "η": {"r²SCAN": 0.68, "LAK": 0.8, "HSE06": 0.65}}, {"nucleus": "¹¹⁵In of atom 20", "is": "a metal with a share of the trapped electrons", "neighbours": "O at 2.13, 2.15, 2.23 and 2.28 Å; nearest metal Zn at 2.61 Å", "from_the_defect_Å": 4.44, "in_the_perfect_film": "O at 2.09, 2.13, 2.13, 2.17 and 2.24 Å; nearest metal Zn at 2.89 Å", "moved_from_there_Å": 0.09, "s_electrons_gained_in_r²SCAN": 0.12, "in_the_perfect_film_in_r²SCAN": {"C_Q_MHz": 230, "η": 0.29}, "C_Q_MHz": {"r²SCAN": 260, "LAK": 267, "HSE06": 280}, "η": {"r²SCAN": 0.63, "LAK": 0.73, "HSE06": 0.69}}, {"nucleus": "⁶⁷Zn of atom 47", "is": "a metal with a share of the trapped electrons", "neighbours": "O at 1.98, 2.01 and 2.03 Å; nearest metal In at 2.61 Å", "from_the_defect_Å": 2.52, "in_the_perfect_film": "O at 1.88, 1.97, 2.03 and 2.10 Å; nearest metal Zn at 2.89 Å", "moved_from_there_Å": 0.56, "s_electrons_gained_in_r²SCAN": 0.06, "in_the_perfect_film_in_r²SCAN": {"C_Q_MHz": -21.9, "η": 0.27}, "C_Q_MHz": {"r²SCAN": 13.0, "LAK": 13.3, "HSE06": 13.5}, "η": {"r²SCAN": 0.81, "LAK": 0.7, "HSE06": 0.69}}], "other_atoms_within_4_Å": {"columns": "the atom (and its neighbours), its distance from the defect in Å, C_Q in MHz in the perfect film in r²SCAN, the same here in r²SCAN, LAK and HSE06, and η here in r²SCAN", "rows": ["O 84 (InZn2) 1.66 -4.43 -4.32 -4.13 -4.54 0.91", "Zn 46 (4 O) 2.30 -21.0 -22.8 -23.2 -24.3 0.59", "In 13 (6 O, was 5 O) 2.49 -176 82 82 86 0.85", "O 151 (In2Zn2, was InZn3) 2.54 2.79 2.15 2.09 2.23 0.31", "O 104 (In2Zn2) 2.68 -2.71 2.48 2.29 2.66 0.68", "Zn 59 (4 O) 2.74 -18.1 28.6 29.2 29.1 0.77", "In 26 (5 O) 3.02 228 255 -251 -270 1.00", "O 112 (In3Zn) 3.08 3.38 1.41 1.22 1.67 0.64", "Zn 39 (4 O, was 5 O) 3.10 -30.3 28.4 29.0 28.9 0.22", "Zn 44 (4 O) 3.22 -13.1 14.0 14.3 14.4 0.42", "Zn 41 (5 O, was 4 O) 3.30 16.7 -19.2 -19.5 -19.6 0.88", "In 23 (5 O) 3.48 237 -290 -288 -308 0.39", "O 99 (In3Zn) 3.51 -3.30 -3.07 -2.80 -3.28 0.34", "O 76 (In2Zn2) 3.64 1.12 -1.06 -1.02 -1.05 0.20", "O 90 (In3Zn) 3.64 -2.19 1.57 1.57 -1.68 0.97", "O 137 (In2Zn) 3.66 5.26 5.50 5.13 5.79 0.34", "O 78 (In2Zn2) 3.70 2.60 2.42 2.26 2.54 0.52", "O 150 (Zn4) 3.74 -2.06 -2.46 -2.35 -2.51 0.53", "O 142 (In2Zn2) 3.80 2.05 2.16 2.06 2.26 0.64", "O 159 (InZn3, was InZn2) 3.88 -3.54 -3.70 -3.61 -3.90 0.85"]}, "run_times": ["r²SCAN ground state, with core levels and field gradients, in VASP, 2 runs (162 to 163 atoms): 579 to 746 s each on 16 vCPUs (AMD EPYC).", "LAK ground state, with core levels and field gradients, in VASP (163 atoms): 627 s on 16 vCPUs (AMD EPYC).", "HSE06 ground state, with core levels and field gradients, in VASP (163 atoms): 3,360 s on 16 vCPUs (AMD EPYC)."]}